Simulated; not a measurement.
{"material": "amorphous SiO₂/largely crystalline HfO₂ with an oxide layer of 50% Ce and 50% Te", "family": "dipole layers between amorphous silica and largely crystalline hafnia", "design": {"dopant": "Ce", "codopant": "Te", "share": 50}, "added_cations_1e14_per_cm2": {"Ce": 3.63, "Te": 3.63}, "method": "Learned potentials made this structure. NEP89 quenched the two films, and PET-MAD relaxed them, and then, with every mass set to 25 u, melted the middle of the stack at 5000 K, held it at 3200 K for 4.5 ps, cooled it to 1400 K in 9 ps and then to 100 K, and relaxed it. r²SCAN at 500 eV (PAW, Γ point, dipole correction) then relaxed it for up to 12 steps, towards 0.12 eV/Å. Atoms tagged 0 stayed where the potentials put them, and those tagged 2 moved as one body. The undoped stacks' and crystalline oxides' values were calculated beforehand in the DFT code, with the same PAW files. A threshold shift is the vacuum step of a blank, which is the same stack with a layer of HfO₂, less this stack's.", "check_against_measurements": "This method missed its check: for six elements, differences between mean shifts were 0.32 V off, where 0.25 was allowed and predicting no change gives 0.44. That supports a large change's direction, and not its size. The other quantities are unchecked. No measured shift was compared for Ce. No measured shift was compared for Te.", "limits": "There is no silicon channel, gate metal or fixed charge, and the layer was put at the interface by hand. The potentials have no explicit long-range electrostatics. PET-MAD's energies favour large dipoles more than r²SCAN's do, so it probably exaggerates differences between layers. The slab's free faces can set its gap. The melt's height is fixed by an assumed volume for each oxide, which the added thickness mostly repeats.", "note": "This is one small glass. Its step scatters from glass to glass by 0.6 to 1.2 V, depending on the layer, so only the mean of many is a prediction. A state's shares are as the DFT code divides it among the atoms, and another division would give other shares.", "zero_of_the_shifts": "The blank only adds HfO₂ to HfO₂, which should shift nothing, yet its vacuum step lies 0.26 ± 0.05 V from that of the stack with no layer, for an unknown cause. So the zero of these shifts is unsure by about that much, and those from the blank were mostly more negative than the measured ones.", "threshold_shift_of_all_cells_V": {"mean": -0.607, "standard_error": 0.07, "cells": 121, "mean_from_the_stack_with_no_layer": -0.352}, "r2SCAN": {"vacuum_step_hafnia_less_silica_eV": 0.064, "slab_gap_eV": 1.032, "highest_filled_state_shares": {"Si": 0.0, "O": 0.95, "Hf": 0.05, "Ce": 0.0, "Te": 0.0}, "lowest_empty_state_shares": {"Si": 0.0, "O": 0.04, "Hf": 0.0, "Ce": 0.95, "Te": 0.0}, "threshold_shift_V": -1.592, "largest_force_left_eV_per_angstrom": 0.079, "dopants": {"Ce": {"effective_coordination_number": 4.53, "oxygen_bond_angstrom": 2.188, "share_of_its_oxygens_on_Si": 0.22, "share_of_its_oxygens_on_Hf": 0.67}, "Te": {"effective_coordination_number": 3.43, "oxygen_bond_angstrom": 1.938, "share_of_its_oxygens_on_Si": 0.25, "share_of_its_oxygens_on_Hf": 0.42}}, "Si_O_Si_bridges": 43, "oxygens_on_one_Si": 10, "O_O_bonds": 0}, "structure_from_the_learned_potentials": {"cell_angstrom": [10.5, 10.5, 30.0], "elements": "Si O O O O O O O O O Si O Si O O Si Si Si O O O O Si O O O O O Si O O Si O O O Si Si O O O O O O O O Si O Si O O Si Si Si O Si Si Si Si O O Si O O Si O O O Si O O Si O O O Hf Hf Hf O O Hf Hf O O O O Hf O O O Hf O O Hf O O O Hf O O Hf Hf Hf O Hf O O O O Hf O Hf O O O Hf Hf O O O O Hf O Hf O Hf O O O O Hf O O O O O O O Hf O O O O Hf Hf O O O Ce O O Ce O O O Te Ce Te O O Ce O Te O Te O O O O", "tags": "101111111000101100001001001001001111110001001000101111111000110011000111211211111111222211121212121221211221222221112122212122121222112111211222111111111111111111111111", "positions_angstrom": [[8.828, 4.594, 13.715], [1.604, 3.578, 8.734], [9.208, 3.099, 13.137], [0.6, 2.752, 10.942], [10.236, 5.396, 16.93], [8.078, 9.664, 9.933], [7.181, 0.032, 12.333], [8.121, 5.479, 12.522], [5.507, 9.544, 10.654], [5.848, 6.997, 9.097], [1.526, 3.075, 7.201], [8.261, 9.441, 5.47], [10.026, 1.698, 13.626], [1.726, 1.472, 7.136], [1.096, 5.371, 10.657], [0.892, 6.924, 11.106], [8.939, 3.014, 6.116], [4.393, 4.19, 7.143], [9.164, 0.213, 7.593], [5.529, 4.785, 6.085], [4.491, 1.526, 10.171], [5.599, 0.946, 6.299], [9.341, 0.075, 5.976], [9.953, 7.147, 11.814], [7.541, 5.536, 7.655], [2.897, 3.779, 6.538], [3.076, 3.613, 10.898], [0.413, 10.182, 5.714], [8.28, 0.438, 8.914], [4.358, 7.438, 13.481], [4.138, 5.215, 8.376], [7.196, 8.347, 6.102], [2.007, 7.397, 12.184], [7.391, 7.972, 11.844], [9.001, 1.601, 9.814], [10.312, 1.358, 10.743], [1.54, 9.45, 9.56], [7.668, 4.192, 14.835], [1.435, 9.415, 7.954], [3.192, 10.084, 6.066], [8.231, 4.339, 5.413], [9.929, 0.86, 12.228], [5.116, 2.912, 7.839], [6.744, 0.899, 8.629], [8.301, 6.521, 9.906], [7.1, 5.345, 6.095], [7.702, 2.66, 7.14], [7.386, 6.855, 8.598], [2.962, 9.786, 10.256], [7.171, 6.848, 5.415], [1.597, 3.856, 10.312], [4.915, 5.725, 9.723], [4.589, 3.023, 10.86], [5.235, 2.787, 12.304], [4.406, 10.422, 9.868], [8.414, 6.755, 11.515], [7.031, 9.434, 11.182], [1.708, 10.411, 6.697], [7.702, 8.119, 7.632], [9.097, 1.572, 5.325], [6.911, 4.028, 16.373], [2.756, 5.351, 13.435], [4.488, 10.1, 8.295], [6.295, 1.896, 7.437], [1.012, 7.96, 9.89], [0.59, 0.143, 10.056], [5.653, 8.899, 6.12], [4.717, 10.113, 6.686], [10.487, 3.394, 6.627], [5.515, 4.275, 10.241], [3.391, 6.595, 12.509], [4.094, 6.288, 11.044], [4.811, 6.053, 24.675], [2.066, 9.916, 17.728], [7.478, 8.079, 20.576], [6.25, 9.556, 23.148], [7.144, 2.783, 19.444], [7.931, 4.681, 19.424], [0.846, 6.037, 21.115], [9.553, 0.833, 20.723], [1.901, 0.766, 19.706], [5.363, 4.0, 19.128], [8.0, 0.899, 19.206], [10.293, 5.18, 14.025], [2.37, 6.055, 24.624], [1.0, 2.556, 23.143], [10.062, 9.555, 24.675], [5.135, 0.806, 22.857], [0.402, 4.295, 19.404], [4.122, 2.818, 17.966], [10.432, 9.842, 15.839], [10.384, 7.806, 22.86], [3.332, 8.447, 18.372], [5.136, 7.804, 22.862], [6.017, 1.451, 14.853], [10.386, 4.306, 22.859], [0.139, 7.934, 20.25], [2.37, 2.556, 24.616], [4.876, 9.641, 14.875], [8.916, 4.304, 24.252], [6.253, 2.555, 23.153], [9.491, 4.671, 20.736], [10.062, 6.055, 24.675], [6.147, 5.843, 19.026], [6.306, 6.356, 20.947], [5.136, 4.304, 22.861], [2.411, 0.803, 22.661], [3.975, 1.2, 16.49], [1.001, 6.056, 23.149], [2.37, 9.559, 24.622], [3.664, 4.303, 24.249], [7.621, 2.558, 24.631], [7.664, 4.301, 22.668], [2.785, 4.465, 18.217], [0.86, 3.823, 17.535], [8.878, 6.797, 17.297], [7.663, 0.811, 22.668], [0.989, 9.724, 20.933], [7.662, 7.805, 22.667], [4.811, 9.554, 24.672], [3.664, 0.804, 24.247], [7.672, 2.868, 17.272], [6.25, 6.054, 23.151], [1.901, 7.35, 19.281], [3.665, 7.804, 24.25], [7.62, 9.559, 24.622], [4.336, 6.713, 18.982], [2.414, 4.307, 22.663], [9.036, 9.319, 20.737], [8.915, 7.805, 24.251], [10.064, 2.554, 24.672], [10.384, 0.805, 22.857], [5.028, 8.938, 17.268], [6.118, 2.322, 21.091], [4.811, 2.553, 24.675], [3.462, 2.049, 20.034], [7.745, 9.612, 16.044], [4.972, 0.743, 20.51], [7.621, 6.056, 24.624], [7.309, 7.506, 18.636], [10.414, 2.233, 16.664], [2.413, 7.805, 22.666], [1.0, 9.555, 23.147], [8.916, 0.805, 24.252], [7.115, 5.518, 17.028], [2.11, 2.086, 17.904], [6.16, 9.589, 21.006], [1.738, 0.739, 16.115], [9.052, 7.43, 15.419], [8.795, 2.73, 20.756], [2.668, 5.416, 20.065], [10.463, 0.669, 18.899], [9.955, 7.992, 18.392], [1.005, 1.659, 14.203], [5.636, 0.231, 16.378], [8.952, 0.844, 17.297], [1.437, 5.762, 14.869], [8.849, 1.05, 14.559], [0.823, 1.994, 20.964], [6.947, 1.936, 13.201], [3.581, 9.881, 19.803], [9.025, 9.217, 14.707], [9.043, 6.665, 20.674], [4.837, 7.78, 15.415], [1.889, 4.194, 15.705], [3.141, 7.522, 16.174], [5.533, 1.428, 18.678], [5.338, 3.666, 16.448]]}, "structure_after_r2SCAN": {"cell_angstrom": [10.5, 10.5, 30.0], "elements": "Si O O O O O O O O O Si O Si O O Si Si Si O O O O Si O O O O O Si O O Si O O O Si Si O O O O O O O O Si O Si O O Si Si Si O Si Si Si Si O O Si O O Si O O O Si O O Si O O O Hf Hf Hf O O Hf Hf O O O O Hf O O O Hf O O Hf O O O Hf O O Hf Hf Hf O Hf O O O O Hf O Hf O O O Hf Hf O O O O Hf O Hf O Hf O O O O Hf O O O O O O O Hf O O O O Hf Hf O O O Ce O O Ce O O O Te Ce Te O O Ce O Te O Te O O O O", "tags": "101111111000101100001001001001001111110001001000101111111000110011000111211211111111222211121212121221211221222221112122212122121222112111211222111111111111111111111111", "positions_angstrom": [[9.028, 4.699, 13.631], [1.604, 3.578, 8.734], [9.387, 3.205, 13.056], [0.6, 2.787, 10.904], [10.538, 5.58, 16.778], [8.091, 9.656, 9.91], [7.29, 0.078, 12.304], [8.236, 5.517, 12.447], [5.531, 9.596, 10.672], [5.848, 6.997, 9.097], [1.526, 3.075, 7.201], [8.261, 9.441, 5.47], [10.195, 1.822, 13.575], [1.726, 1.472, 7.136], [1.121, 5.406, 10.653], [0.931, 6.965, 11.096], [8.939, 3.014, 6.116], [4.393, 4.19, 7.143], [9.164, 0.213, 7.593], [5.529, 4.785, 6.085], [4.478, 1.549, 10.145], [5.599, 0.946, 6.299], [9.341, 0.075, 5.976], [9.99, 7.25, 11.773], [7.541, 5.536, 7.655], [2.897, 3.779, 6.538], [3.085, 3.632, 10.907], [0.413, 10.182, 5.714], [8.28, 0.438, 8.914], [4.42, 7.658, 13.378], [4.138, 5.215, 8.376], [7.196, 8.347, 6.102], [2.046, 7.485, 12.146], [7.404, 7.995, 11.826], [8.991, 1.606, 9.82], [10.333, 1.383, 10.719], [1.553, 9.466, 9.556], [7.9, 4.341, 14.764], [1.435, 9.415, 7.954], [3.192, 10.084, 6.066], [8.231, 4.339, 5.413], [10.003, 0.912, 12.222], [5.116, 2.912, 7.839], [6.744, 0.899, 8.629], [8.331, 6.55, 9.879], [7.1, 5.345, 6.095], [7.702, 2.66, 7.14], [7.386, 6.855, 8.598], [2.972, 9.8, 10.255], [7.171, 6.848, 5.415], [1.614, 3.889, 10.309], [4.915, 5.735, 9.72], [4.594, 3.031, 10.87], [5.292, 2.753, 12.28], [4.415, 10.441, 9.871], [8.465, 6.819, 11.479], [7.06, 9.467, 11.184], [1.708, 10.411, 6.697], [7.702, 8.119, 7.632], [9.097, 1.572, 5.325], [7.187, 4.232, 16.29], [2.885, 5.506, 13.427], [4.488, 10.1, 8.295], [6.295, 1.896, 7.437], [1.044, 7.968, 9.853], [0.602, 0.173, 10.02], [5.653, 8.899, 6.12], [4.717, 10.113, 6.686], [10.487, 3.394, 6.627], [5.514, 4.288, 10.246], [3.455, 6.727, 12.479], [4.115, 6.347, 11.013], [5.204, 6.366, 24.551], [2.324, 10.136, 17.642], [7.819, 8.363, 20.459], [6.643, 9.869, 23.024], [7.484, 3.073, 19.344], [8.273, 4.981, 19.303], [1.206, 6.328, 20.99], [9.888, 1.123, 20.646], [2.227, 1.034, 19.588], [5.695, 4.26, 18.974], [8.328, 1.177, 19.137], [10.492, 5.299, 13.896], [2.762, 6.368, 24.5], [1.392, 2.868, 23.019], [10.455, 9.868, 24.551], [5.528, 1.119, 22.733], [0.708, 4.592, 19.287], [4.457, 3.017, 17.862], [10.753, 10.012, 15.718], [10.777, 8.118, 22.736], [3.632, 8.71, 18.285], [5.529, 8.117, 22.738], [6.315, 1.614, 14.799], [10.778, 4.619, 22.735], [0.474, 8.211, 20.143], [2.762, 2.869, 24.492], [5.221, 9.786, 14.753], [9.308, 4.617, 24.128], [6.646, 2.868, 23.029], [9.813, 4.963, 20.652], [10.455, 6.368, 24.551], [6.465, 6.113, 18.928], [6.646, 6.639, 20.832], [5.528, 4.617, 22.737], [2.804, 1.116, 22.537], [4.281, 1.318, 16.431], [1.394, 6.369, 23.025], [2.762, 9.872, 24.498], [4.056, 4.616, 24.125], [8.013, 2.871, 24.507], [8.056, 4.614, 22.544], [3.083, 4.665, 18.099], [1.153, 3.991, 17.451], [9.18, 6.997, 17.211], [8.056, 1.123, 22.544], [1.34, 10.009, 20.809], [8.055, 8.118, 22.543], [5.203, 9.867, 24.548], [4.056, 1.116, 24.122], [7.986, 3.104, 17.187], [6.642, 6.367, 23.027], [2.211, 7.599, 19.146], [4.057, 8.116, 24.126], [8.013, 9.871, 24.498], [4.624, 6.955, 18.899], [2.806, 4.62, 22.538], [9.383, 9.603, 20.565], [9.308, 8.117, 24.127], [10.456, 2.867, 24.548], [10.777, 1.117, 22.733], [5.322, 9.083, 17.132], [6.447, 2.629, 20.971], [5.204, 2.865, 24.551], [3.799, 2.32, 19.882], [8.094, 9.691, 16.051], [5.315, 1.025, 20.422], [8.013, 6.369, 24.5], [7.627, 7.759, 18.522], [10.696, 2.416, 16.562], [2.806, 8.118, 22.542], [1.393, 9.868, 23.023], [9.309, 1.118, 24.127], [7.392, 5.736, 16.914], [2.42, 2.299, 17.756], [6.521, 9.893, 20.877], [2.011, 0.932, 16.003], [9.417, 7.582, 15.309], [9.14, 3.022, 20.641], [2.98, 5.659, 19.921], [10.776, 0.944, 18.793], [10.284, 8.174, 18.276], [1.197, 1.801, 14.078], [5.916, 0.357, 16.287], [9.218, 1.047, 17.234], [1.551, 5.916, 14.854], [9.042, 1.203, 14.55], [1.182, 2.288, 20.818], [7.122, 2.037, 13.086], [3.927, 10.156, 19.67], [9.311, 9.378, 14.659], [9.384, 6.951, 20.577], [5.014, 7.935, 15.272], [2.106, 4.347, 15.621], [3.329, 7.836, 16.058], [5.897, 1.676, 18.582], [5.625, 3.842, 16.323]]}, "run_times": ["melt and quench of 2 cells with the learned potential PET-MAD, 64 runs (168 atoms): 3,313 to 7,117 s each on 4 vCPUs (AMD EPYC).", "r²SCAN relaxation, 127 runs (168 atoms): 425 to 18,325 s each on 16 vCPUs (AMD EPYC, Intel Xeon).", "HSE06 single point, 4 runs (168 atoms): 764 to 3,109 s each on 16 vCPUs (AMD EPYC, Intel Xeon)."]}